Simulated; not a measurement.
{"formula": "Rb2MgPu3O12", "space_group": "R-3m", "property": "effective masses", "method": {"name": "r²SCAN without spin–orbit coupling or phonons, as the bare bands' conductivity masses, averaged over each edge's carriers at 300 K", "program": "The DFT code and BoltzTraP2 26.3.1"}, "notes": ["A carrier's mass is the harmonic mean over directions.", "The distance to the next band is the least at one k-point, among the states within 0.1 eV of the edge.", "The masses are averaged over magnetic domains.", "The moments are held in their order, which a real crystal may have lost at 300 K. Another order, even of nearly the same energy, can halve or double a heavy mass.", "Values are capped at 50 mₑ. A heavier mass is only rough, and the interpolation's noise can make it far too light.", "In reality an actinide's 5f bands are much changed by spin–orbit coupling and by correlation, which are left out, so the figures for any edge that is made of them are only a rough guide.", "The remaining notes are on the crystal's structure and ground state.", "A partly filled 5f shell has several states in r²SCAN, and a calculation can end in one that is up to 0.1 eV per atom above the lowest, with another gap and another ranking of the magnetic orders.", "r²SCAN puts the filled 5f levels of plutonium too high and the empty ones too low, so the real gap may be much wider than r²SCAN's, as it was by 1.5 to 2 eV in our tests of three dioxides.", "With spin–orbit coupling a gap in r²SCAN is usually too narrow, so it needn't be nearer the real one than the gap without.", "r²SCAN can choose the wrong magnetic order, or give one to a crystal that really has none."], "caution": "Some of these results are doubtful; see the notes after them.", "structure": {"cell": {"a": 7.814, "c": 17.301}, "sites": [["Rb", "6c", 0, 0, 0.3744], ["Mg", "3a", 0, 0, 0], ["Pu", "9d", 0.5, 0, 0.5], ["O", "18h", 0.1271, 0.8729, 0.9351], ["O", "18h", 0.13, 0.87, 0.1943]], "relaxed_in": "r²SCAN", "starting_structure": "a calculated one from the Alexandria database"}, "values": {"electron_mass_mₑ": 25, "electron_masses_by_direction_mₑ": {"in the ab plane": 17, "along c": "over 50"}, "electron_density_of_states_mass_mₑ": 12, "effective_density_of_conduction_states_at_300_K_per_cm3": 1.1e+21, "distance_to_the_next_conduction_band_of_its_spin_eV": 0.01, "hole_mass_mₑ": 17, "hole_masses_by_direction_mₑ": {"in the ab plane": 12, "along c": "over 50"}, "hole_density_of_states_mass_mₑ": 9.5, "effective_density_of_valence_states_at_300_K_per_cm3": 7.3e+20, "distance_to_the_next_valence_band_of_its_spin_eV": 0.5}, "ground_state": {"method": "r²SCAN", "program": "dft", "energy_above_hull_meV_per_atom": 40, "magnetic_order": "antiferromagnetic", "kind_of_order_is_decided_in_this_method": false}, "notes_on_the_results": {"notes": ["Electrons: 17.0 mₑ in the ab plane and 590 along c, with a harmonic mean of 25.2. Their density-of-states mass, with all bands and valleys, is 12.4 mₑ. At the edge's own wavevector, the next band of its spin lies 0.05 eV higher. Among the states within 0.1 eV of the edge, that vertical distance falls to about 0.01 eV.", "Holes: 11.7 mₑ in the ab plane and 130 along c, with a harmonic mean of 16.8. Their density-of-states mass, with all bands and valleys, is 9.48 mₑ. At the edge's own wavevector, the next band of its spin lies 0.59 eV lower. Among the states within 0.1 eV of the edge, that vertical distance falls to about 0.50 eV.", "The gap of these bands, 1.05 eV, is well under HSE06's, 2.67, so their edges may be other states than the real ones, or have other shapes.", "The magnetic cell is twice as large as the crystal's primitive cell. That folds the bands, so the next band can be the same one, brought from another wavevector.", "The remaining notes are on the crystal's structure and ground state.", "The ground state's moments on plutonium are the spins alone, without the orbital moments that spin–orbit coupling brings. The real moments on plutonium, and their order, may be quite different, or they may vanish.", "In its magnetic order, a distortion strains the crystal by up to 1.2% and shifts atoms by up to 0.08 Å, which is averaged out in the structure that is given.", "The ground state's band edges weren't searched for again with spin–orbit coupling, so its gap with that may be too wide."], "on_the_method": {"known_error": "We have no test on magnets or on bands as narrow as its electrons' and holes', whose masses depend strongly on the functional, and whose real carriers often hop as small polarons."}}, "run_times": {"this_property": ["r²SCAN single point with band energies, 6 runs (36 atoms, 75 k-points, spin-polarised): from 4.7 min (bands at 32 k-points) to 13 min (bands at 160 k-points) on 16 vCPUs (Intel Xeon), summing to 54 min.", "BoltzTraP2, band interpolation and Boltzmann transport (36 atoms, 18 bands, 122 irreducible k-points): 4 s on 4 vCPUs (AMD EPYC).", "Together these used 14 vCPU-hours."]}}